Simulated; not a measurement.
{"formula": "BaHfSi3O9", "space_group": "P-6c2", "property": "point defect", "of": {"defect": "Nb on Hf's site"}, "method": {"name": "r²SCAN supercell at one k-point, searched from several starting structures in PBEsol, relaxed in VASP, given its energies by single points in our DFT code, corrected for its size, and set against HSE06's band edges", "program": "VASP 6.6.1 for the supercells' structures, with our DFT code for their energies, our DFT code for the band edges and the permittivity, and pydefect 0.10.1 for the correction", "known_error": "Twenty donors' levels were 0.15 eV from measured ones on average, but the seven deeper than 0.1 eV were 0.4 off and the worst 1.4; formation energies were 0.5 eV off for Schottky and Frenkel pairs, nearly all in halides, and a like calculation of neutral oxygen vacancies was 0.8 eV off. All those tests but the oxygen vacancies' had VASP's energies for the supercells, and not our DFT code's. The cells weren't relaxed again in our DFT code, which would usually change the energies only slightly. A capture's relaxation and emission peak are more sensitive to that."}, "notes": ["Charges from +1 to −3 were calculated, in a supercell of 84 atoms whose images lie 10.0 Å apart. There, at one mean-value k-point, away from Γ, VASP relaxed 18 defect structures with PBEsol, and then, with r²SCAN, the best at each charge that the defect held. A relaxation stops, often at its first step in the second functional, once it is predicted to gain under 4 meV more in the first or 8 meV in the second, and that gain is counted. One that runs out of steps may have up to 50 meV left. The size correction (after Kumagai and Oba) uses a static permittivity of 8.5 to 8.9 by axis.", "Where Nb has a partly filled d or f shell, its levels are less sure, since r²SCAN misplaces such a shell.", "Each charge's spin was chosen at a k-point that splits degenerate levels, and in PBEsol unless another came close there, so a higher one may be the true one. Only the nearest neighbours are listed, so longer bonds may be left out. HSE06 often makes so wide a gap too narrow, by a few tenths of an eV or, in the widest, by over 2 eV, so levels may lie further from one edge or both than is given, and one just inside the true gap may be missed. The edges' error also passes into the formation energies of charged states, and of those with a shallow or localised carrier.", "The remaining notes are on the crystal's structure and ground state.", "The gap in r²SCAN is typically 20 to 30% too narrow, by our tests."], "caution": "Some of these results are doubtful; see the notes after them.", "values": {"host_band_gap_eV": 6.48, "stable_charges": [1, 0, -1], "transition_levels": [{"charges": "+1/0", "above_valence_band_eV": 4.32, "below_conduction_band_eV": 2.16}, {"charges": "0/-1", "above_valence_band_eV": 5.47, "below_conduction_band_eV": 1.01}], "formation_energy_with_fermi_level_at_valence_band_top_eV": {"+1": -3.93, "0": 0.39, "-1": 5.86}, "formation_energy_with_fermi_level_in_mid_gap_eV": -0.69, "growth_for_these_energies": {"favours_the_defect": "most", "chemical_potentials_from_elements_at_0_K_eV": {"Nb": -0.73, "Hf": -4.1}, "in_equilibrium_with": ["solid BaSi₂O₅ from the Materials Project", "solid SiO₂ from the Materials Project", "solid BaNb₈O₁₄ from the Materials Project", "solid Ba₃Nb₆Si₄O₂₆ from the Materials Project"]}, "unpaired_electrons": {"+1": 0, "0": 1, "-1": 2}, "capture_of_a_carrier": {"charge_before": 0, "captures": "hole", "zero_phonon_line_eV": 4.32, "relaxation_energy_eV": 1.16, "mean_phonon_energy_meV": 95, "huang_rhys_factor": 12.2, "classical_barrier_to_nonradiative_capture_eV": 2.14, "emission_peak_if_radiative_eV": 3.15, "emission_width_at_300_K_eV": 0.8}}, "structure": {"cell": {"a": 6.772, "c": 10.021}, "sites": [["Ba", "2a", 0, 0, 0], ["Hf", "2c", "1/3", "2/3", 0], ["Si", "6k", 0.4443, 0.0529, 0.25], ["O", "6k", 0.4202, 0.2827, 0.25], ["O", "12l", 0.0869, 0.4081, 0.1165]], "relaxed_in": "r²SCAN", "starting_structure": "a calculated one from the Materials Project"}, "ground_state": {"method": "r²SCAN", "program": "our DFT code", "energy_above_hull_meV_per_atom": 0, "magnetic_order": "none"}, "notes_on_the_results": {"notes": ["Aligned by the mean electrostatic potential, HSE06's valence-band top lies 0.81 eV below r²SCAN's, and its conduction-band bottom 0.36 eV above r²SCAN's, whose gap is 5.31 eV with the supercell's settings. These values leave out spin–orbit coupling, which hardly changes the ground state's gap. Unless it is said below, a deep level stays put while those edges move, so its depth changes by that edge's shift.", "The formation energies and levels are from single points in our DFT code with r²SCAN, at the same k-point, on the structures that VASP relaxed: the perfect cell's and the defect's at charges of +1, 0, −1 and −3. The elements' energies are our DFT code's too, as the chemical potentials are. The structures, the spins, the orbitals that decide which states count and the relaxation that follows a capture are VASP's. So are r²SCAN's own gap and band edges above, and the energy by which the perfect crystal traps a carrier, which therefore compares only roughly with the energies here.", "At a charge of +1, it has 6 O at 2.00 Å, where Hf had 6 O at 2.07 Å. At a charge of 0, with one unpaired electron and 90% of the atoms' spin on one Nb, it has 6 O at 2.02 to 2.11 Å, where Hf had 6 O at 2.07 Å. At a charge of −1, with two unpaired electrons and 95% of the atoms' spin on one Nb, it has 6 O at 2.13 to 2.21 Å, where Hf had 6 O at 2.07 Å.", "At a charge of 0 the defect can capture a hole from the valence-band top, which frees 4.32 eV. The atoms then move, by 2.3 amu^½ Å in mass-weighted distance, and give 1.16 eV to phonons, so the emission peaks at 3.15 eV. Of that relaxation, 0.43 eV is the correction for the cell's size, mostly for the ions' polarisation beyond it. The motion and its forces are only those within the cell. By the forces that set off that motion, the phonons' mean energy is 95 meV, and so the Huang–Rhys factor is 12. That makes the band 0.78 eV wide at half its height in the cold, and 0.80 eV at 300 K. The two states' parabolas cross 2.1 eV up, which is the classical barrier to capture without light. Any error in HSE06's gap passes into these energies. Stiff modes rule the phonons' mean energy, so the Huang–Rhys factor is a lower bound. This isn't the light of a transition within Nb's own d or f shells, which wasn't calculated. The hole is taken from its band's edge, though by this method it first traps itself in this crystal, by 0.79 eV, which would lower the zero-phonon line by as much. In our tests in GaN, this method's emission peaks were 0.15 to 0.9 eV too low.", "With the Fermi level at the valence-band top, the formation energy is 21.04 eV at a charge of −3. By these runs that charge is never stable, and in a larger cell the defect may not keep it.", "O₂ is taken as no richer than at 1000 K and 1 bar, and all else is at 0 K. With the Fermi level less than 3.93 eV above the valence-band top, or less than 0.62 eV below the conduction-band bottom, its energy is below zero, so it would form until it had pushed the Fermi level back."]}, "run_times": {"this_property": ["Our DFT code, r²SCAN single point, 6 runs: from 12 s (28 atoms, 48 k-points) to 2.7 min (84 atoms, 1 k-point, spin-polarised) on 4 vCPUs, summing to 9.2 min.", "Our DFT code, HSE06 single point with band energies (28 atoms, 18 k-points, bands at 1 k-point): 69 s on 16 vCPUs (AMD EPYC).", "Our DFT code, r²SCAN single point with band energies (28 atoms, 75 k-points, bands at 4 k-points): 25 s on 4 vCPUs (AMD EPYC).", "Our DFT code, r²SCAN DFPT Γ-point phonons, permittivity and Born charges with their ground state (28 atoms, 48 k-points, further k-points of its own for the field's response): 93 s on 16 vCPUs (AMD EPYC).", "pydefect, finite-size charge corrections, 21 runs: 2 to 3 s each on 4 vCPUs, summing to 45 s.", "Its runs, timed or not, include those on the perfect crystal, and any on an element, but not those behind its hull of competing phases."]}}